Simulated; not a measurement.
{"formula": "SrCoZn2Ga", "space_group": "P4/mmm", "property": "surface energy and work function", "of": {"face": "(1 0 0)", "terminations": ["CoZnGa, with SrZn at 2.33 Å beneath it as cut", "SrZn, with CoZnGa at 2.34 Å beneath it as cut"]}, "method": {"name": "r²SCAN on a slab", "program": "dft", "known_error": "In our r²SCAN tests on four faces of Fe and Ni, work functions were 0.25 to 1.0 eV too low, and Fe's mean surface energy matched measurement; other magnets' are untested."}, "notes": ["The slab was started in the crystal's magnetic order, and no other was tried at the face.", "The surface stress is rough: in our test on one face of a metal, it went from 0.8 to 1.9 N/m with the mesh and the thickness.", "The moments are sizes, for each element's outermost atoms, however deep those lie. Each is within a sphere whose radius is about 0.4 of its atom's shortest bond, so a change in that bond at the face changes the value by that alone.", "The cut breaks 9.4 Sr–Ga (3.30 Å), 9.4 Sr–Zn (3.26 Å) and 4.7 Co–Zn (2.34 Å) bonds per nm², for the two new faces together.", "The slab's two sides differ, so its energy and stress are their means, and any pair of numbers is in the order of the terminations.", "The slab is bare and stoichiometric. A learned potential (PET-OMat) chose its cut and starting positions, from which r²SCAN relaxed it, with its middle held. A reconstruction may have been missed, and no other thickness was tried.", "The remaining notes are on the crystal's structure and ground state.", "r²SCAN puts the magnetic metals Cr, Fe and Co too low in energy beside many of their compounds, so one that has been made can seem unstable, most of all where that element is among its competing phases.", "r²SCAN can give a metal moments that are too large, or that the real one lacks, and can choose the wrong order."], "structure": {"cell": {"a": 4.67, "c": 4.536}, "sites": [["Sr", "1a", 0, 0, 0], ["Co", "1d", 0.5, 0.5, 0.5], ["Zn", "2e", 0, 0.5, 0.5], ["Ga", "1c", 0.5, 0.5, 0]], "relaxed_in": "r²SCAN", "starting_structure": "a calculated one from the Alexandria database", "slab": {"atoms": 30, "thickness_A": 14.0, "surface_cell": {"a": 6.51, "b": 6.51, "gamma": 91.7}}}, "values": {"mean_surface_energy_J_per_m2": 1.12, "work_function_eV": [4.64, 3.18], "mean_tensile_surface_stress_averaged_over_directions_N_per_m": 1.7, "outer_atoms_move_out_from_slab_middle_A": [{"Co": -0.11, "Zn": 0.33, "Ga": 0.33}, {"Sr": 0.25, "Zn": -0.04}], "moment_within_spheres_of_topmost_atoms_μB": [{"Co": 0.73}, {"Co": 1.05}], "their_moment_within_spheres_in_the_crystal_μB": [{"Co": 0.86}, {"Co": 0.86}]}, "ground_state": {"method": "r²SCAN", "program": "dft", "energy_above_hull_meV_per_atom": 102, "magnetic_order": "antiferromagnetic"}, "notes_on_the_results": {"notes": ["Another cut of this face gives 1.15 J/m²."]}, "run_times": {"this_property": ["The learned potential PET-OMat, first guess at the structure, which DFT may not use (10 atoms): 10 s on 4 vCPUs (AMD EPYC).", "The learned potential PET-OMat, screening and relaxations of candidate slabs, 3 runs (at most 96 atoms): from 84 s (1 face) to 6.3 min (12 faces) on 16 vCPUs (AMD EPYC), summing to 9.3 min.", "r²SCAN relaxation in a fixed cell, 6 runs (spin-polarised, cell with vacuum): from 34 s to 3.3 min (both of those: 30 atoms, 36 k-points, 4 steps) on 16 vCPUs, summing to 11 min.", "r²SCAN single point, 9 runs (spin-polarised): from 50 s (10 atoms, 1,215 k-points) to 5.2 min (30 atoms, 81 k-points, cell with vacuum) on 16 vCPUs, summing to 20 min.", "Together these used 11 vCPU-hours.", "These runs were for 6 cuts of its faces together."]}}